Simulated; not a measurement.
{"formula": "YAl2", "space_group": "Fd-3m", "property": "the formation energy and the cohesive energy", "method": {"name": "the RPA on formation and cohesion, starting from the crystal as relaxed in r²SCAN", "program": "VASP 6.6.1", "as_run": ["VASP calculated the energy by the RPA, with exact exchange, on r²SCAN's orbitals, for the structure that r²SCAN relaxed, and moved no atom."], "by_quantity": ["formation energy, cohesive energy: RPA"], "in_general": "Exact exchange plus correlation in the random-phase approximation (RPA), on r²SCAN's orbitals, for the relaxed crystal, its elements and most free atoms, without vibrations. It takes metals and magnets. In our tests it missed 41 measured formation enthalpies by 0.05 eV per atom on average, and r²SCAN by 0.07. Twelve light insulators' cohesive energies were 0.1 to 0.4 eV per atom below the measurements in Goldzak et al. (2022). VASP gives the exchange and correlation energies. In a second check, our DFT code repeats them for the crystal and most elements, but no free atom. Our own scripts combine and extrapolate runs with several cutoffs, k-meshes, boxes and frozen cores.", "caveats": ["The error is judged from the changes with the k-mesh and from tests against a second program. The cohesive energy's error also has an allowance for the free atoms, which is largest, and partly a guess, for an open d shell. Both errors leave out the RPA's own error.", "The RPA's orbitals, r²SCAN's and not PBEsol's, were chosen here partly because they matched measured energies and volumes slightly better, in tests that may have included this crystal."]}, "notes": ["VASP calculated the energy by the RPA, with exact exchange, on r²SCAN's orbitals, for the structure that r²SCAN relaxed, and moved no atom.", "The exact exchange has a correction for the frozen outer core of Al, from separate runs with and without those shells in the valence.", "The error is judged from the changes with the k-mesh and from tests against a second program. The cohesive energy's error also has an allowance for the free atoms, which is largest, and partly a guess, for an open d shell. Both errors leave out the RPA's own error. Between two forms of one formula the elements cancel, which usually leaves an error of 0.01 to 0.025 eV per atom. The calculations went as far as 64 k-points for YAl₂, with reduced cutoffs on the finest mesh."], "structure": {"origin_choice": 2, "cell": {"a": 7.855}, "sites": [["Y", "8a", 0.125, 0.125, 0.125], ["Al", "16d", 0.5, 0.5, 0.5]], "relaxed_in": "r²SCAN", "starting_structure": "a calculated one from the Materials Project"}, "values": {"formation_energy_by_the_RPA_in_eV_per_atom": -0.6, "cohesive_energy_by_the_RPA_in_eV_per_atom": 4.18}, "notes_on_the_results": {"notes": ["Formation energy by the RPA: −0.60 ± 0.04 eV per atom, from hcp Y (space group P6_3/mmc) and fcc Al (space group Fm-3m), whose energies were found beforehand. Solid Y and Al are as r²SCAN+rVV10 relaxed them.", "r²SCAN itself gives a formation energy of −0.581 eV per atom. From the RPA's forms of the elements, without the false moments that it gives metallic Y, it would give about −0.59.", "Cohesive energy by the RPA: 4.18 ± 0.10 eV per atom, from free atoms, without zero-point motion. For comparison, it gives 4.3 ± 0.3 for hcp Y and 3.22 for fcc Al, in eV per atom.", "r²SCAN itself gives a cohesive energy of 4.35 eV per atom."], "on_the_method": {"uncertainty_of_the_calculation": {"formation energy": "0.04 eV per atom", "cohesive energy": "0.1 eV per atom"}}}, "run_times": {"this_calculation": ["Choice of k-meshes: 1 s on 4 vCPUs (AMD EPYC).", "VASP, r²SCAN ground state (6 atoms, 12×12×12 k-mesh): 3.4 min on 16 vCPUs (AMD EPYC).", "VASP, RPA@r²SCAN total energy with its ground state (6 atoms, 3×3×3 k-mesh, 460 eV cutoff, all bands, 307 eV response cutoff): 26 min on 32 vCPUs (Intel Xeon).", "VASP, EXX@r²SCAN energy with its ground state, 2 runs (6 atoms, 3×3×3 k-mesh): 52 s to 7.6 min each on 16 vCPUs (AMD EPYC).", "VASP, RPA@r²SCAN total energy at reduced cutoffs with its ground state, 3 runs (6 atoms, 380 eV cutoff, bands to 188 eV, 128 eV response cutoff): from 3.3 min (3×3×3 k-mesh) to 8.3 min (4×4×4 k-mesh) on 16 vCPUs, summing to 17 min.", "Together these used 22 vCPU-hours."]}}